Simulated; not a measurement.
{"step": "SiCl4* → SiCl3* + Cl*", "covered_by": "acac*, 4 in the cell, or 2.6 a nm²", "abbreviations": {"acac": "acetylacetonate, C5H7O2"}, "face": "CoSi(100)", "about": "Part of a network of reactions for the thermal atomic layer deposition of CoSi on itself. The slab was cut from the crystal at rev-vdW-DF2's lattice (a = 4.419 Å), and is 7.5 Å thick, with its lowest 50% of atoms held and Co and Si outermost. In rev-vdW-DF2 it had the lowest surface energy, by only 1 to 3%, of 29 endings of 6 low-index faces that aren't polar, each in its smallest cell, at chemical potentials midway between those of the film's equilibria with its two neighbouring solids. In rev-vdW-DF2's tests of this slab with Cl, CO and an adatom, a finer k-mesh than the energies' moved an energy of adsorption by up to 0.008 eV (0.5%), a wider cell (where the site was the same) by 0.005 eV (0.3%), and more held layers by 0.01 eV (0.7%), where the percentages are of those energies' mean size. The clean slab has no moment in rev-vdW-DF2, but r²SCAN+rVV10 has a magnetic state that is 20 meV an atom lower, which isn't used.", "method": "Plane-wave PAW DFT in our DFT code. rev-vdW-DF2 made the structures and vibrations, from starts that learned potentials proposed, and r²SCAN+rVV10, optB88-vdW and RPBE are single points on those structures. optB88-vdW is close kin to rev-vdW-DF2, so their agreement shows little. RPBE has no dispersion, so it binds large fragments too weakly, to the slab and to each other. A star marks what is adsorbed. Energies are electronic, with no zero-point energy unless they say so. PET-MAD ran with D3 dispersion. The slab is Co64Si64, with its lowest 64 atoms held, in a cell of 1.56 nm² by 27.5 Å, with a dipole correction. Its k-mesh is 2×2 shifted for structures and 2×2 shifted for energies, which are extrapolated from a Gaussian smearing of 0.2 eV. Each energy had a search for lower electronic states. rev-vdW-DF2's also tested for a magnet, and the other methods have spin only where it found one. In a bond or a structure the slab's atoms are marked (s) and the layer's (l), and z is from the slab's highest atom under the layer alone. Atoms count as bonded within 1.22 times the sum of their covalent radii plus 0.1 Å, and hollows of different stacking aren't told apart. Wavenumbers are with the slab held still, so by the reduced mass the stretch of a bond to one of its atoms is too low, by up to about half where that atom is much the lighter. The layer is held still too, so the stretch of a heavy atom's bond to one of its light atoms can be several times too low. The layer's copies are spectators, and whatever the equation names is added to them. Every structure has that same count, which stay whole on the slab but are arranged anew, and its energy is taken against the layer alone, as its own search arranged it, which needn't be the lowest way. What is added can squeeze the spectators into the rest of a small cell, which can cost more than on a wide face at this coverage. Only a metal atom that is added, bare or in a complex, may bond to spectators, and not if one of its ligands is their like. Any other bond to one counts as another species, and so as another step. Whether such a layer would form, or last at a process's temperature, isn't tested here. Each reactant and product is at its lowest found, in a cell of its own with the whole layer. But SiCl4* was sought by landing the free molecule, so a lower form may lie behind a barrier. A path may pass through such a form, and the values still count from the given one.", "the_layer_alone_in_rev-vdW-DF2": {"copies_by_their_bonds": {"C to 1 Co (×3); O to 1 Si (×2)": 1, "C to 1 Co (×2); O to 1 Si (×2)": 1, "C to 1 Co; C to 1 Co and 1 Si; O to 1 Si (×2)": 1, "O to 1 Co; O to 1 Si": 1}}, "search": "The learned potential PET-MAD began 18 scans and 40 guesses with the bonds half made, tried tops in 128 further arrangements of the spectators, and refined the lowest. DFT tried 3 of its lowest paths, and a lower one may exist. Moves between sites, of the spectators too, are taken to be faster than the step.", "known_errors": ["Against 15 barriers of small molecules on Ru, Rh, Ir and NiAl, derived from measurements (three are those of functionals that match molecular beams, one of them RPBE), the mean absolute error was 0.41 eV (46% of the mean size) in rev-vdW-DF2, 0.50 (55%) in r²SCAN+rVV10, 0.35 (39%) in optB88-vdW and 0.16 (18%) in RPBE. On average rev-vdW-DF2 put the 7 from the gas 0.56 eV (77%) too low, the 5 splittings on the surface 0.29 eV (31%) too low and the 3 recombinations 0.28 eV (22%) too high. In rev-vdW-DF2, 29 differences between them of over 0.2 eV (0.87 on average) were 58% off, and 86% had the right sign. So rev-vdW-DF2 missed our pass mark (0.2 eV and 25%, with differences under 50% off and 85% right in sign). RPBE met it. Trends between faces are barely tested. No measured case had a halogen, a precursor or a large ligand, or was on Mo or a silicide.", "That check is of clean faces. Among spectators only two values were checked, water's binding among O on Ru and CO's barrier to burning among O on Rh (with 0.44 of a layer, against the measured 0.5), and the mean absolute error was 0.18 eV (20% of the mean size) in rev-vdW-DF2, 0.33 (37%) in r²SCAN+rVV10, 0.18 (21%) in optB88-vdW and 0.27 (30%) in RPBE. These are too few for a pass.", "A lower arrangement may exist. A fragment that is no step's reactant has seldom had such a start.", "Of 161 random states and tops on covered faces, a search twice as long from another seed found one lower by over 0.1 eV for 29 (18%), by 1.12 eV at most, and only a higher one for 25. It found one for 1 of the 2 that had none.", "In 14 random cases with no spin in the narrower cells, VASP's r²SCAN+rVV10 gave the saddles' heights over their two ends within 0.008 eV of this program's on average (1.0% of their mean size), and 0.04 eV at worst."], "outcome": "The top is a saddle that was converged on DFT's forces, with a negative curvature along its mode. DFT relaxations from its two sides gave the structures before and after it. Those could stop at 0.05 eV/Å, so either may be a shelf and no true minimum.", "top_above_the_reactants_eV": {"covered": {"rev-vdW-DF2": 1.51, "r²SCAN+rVV10": 1.75, "optB88-vdW": 1.39, "RPBE": 2.09, "range": "0.70 eV, 42% of their mean size (0.36 eV without RPBE)"}, "clean": {"rev-vdW-DF2": 0.52, "r²SCAN+rVV10": 0.64, "optB88-vdW": 0.57, "RPBE": 0.82}}, "top_above_the_free_molecule_eV": {"covered": {"rev-vdW-DF2": 1.08, "r²SCAN+rVV10": 1.3, "optB88-vdW": 0.78, "RPBE": 2.26, "range": "1.48 eV, 109% of their mean size (0.52 eV without RPBE)", "signs": "agree"}, "clean": {"rev-vdW-DF2": -0.11, "r²SCAN+rVV10": -0.1, "optB88-vdW": -0.15, "RPBE": 1.08}}, "rise_of_the_top_from_the_clean_face_eV": {"rev-vdW-DF2": 1.19, "r²SCAN+rVV10": 1.4, "optB88-vdW": 0.93, "RPBE": 1.19, "range": "0.47 eV, 40% of their mean size (0.47 eV without RPBE)", "signs": "agree"}, "rates": {"about": "By transition-state theory, at kT/h over the highest in free energy of the top and the two sides, with no tunnelling, diffusion or count of equivalent paths. Where two fragments meet, a constant is per site, and is to be multiplied by both coverages. The adsorbate's atoms vibrate harmonically on a rigid slab, with imaginary modes and those under 50 cm⁻¹ raised to that, which understates the entropy of what is loosely bound. They leave out the layer's own vibrations and the entropy of its arrangements. The products apart have no energy here, so no rise to them is counted.", "°C": [200, 300, 400], "forward": {"rev-vdW-DF2_zero_point_change_to_the_top_eV": -0.06, "rev-vdW-DF2_prefactor_over_the_top_at_300_°C_per_s": "6.7e+12", "log10_rate_constant_per_s": {"rev-vdW-DF2": [-2.6, 0.1, 2.1], "r²SCAN+rVV10": [-5.2, -2.0, 0.2], "optB88-vdW": [-1.4, 1.2, 3.0], "RPBE": [-8.8, -5.0, -2.3], "range": [7.4, 6.2, 5.3], "range_without_RPBE": [3.8, 3.2, 2.8]}}, "from_the_gas": {"about": "Of an ideal gas that is trapped at every collision, and then either leaves or takes this step, on 15 sites a nm². It assumes a free way to where the path begins, which may be a ready hole in the layer, so the real chance may be orders of magnitude lower.", "collisions_per_site_and_s_at_10_Pa": [6200.0, 5600.0, 5200.0], "log10_chance_per_collision_if_the_way_in_is_free": {"rev-vdW-DF2": [-14.4, -12.2, -10.7], "r²SCAN+rVV10": [-16.8, -14.2, -12.4], "optB88-vdW": [-11.2, -9.6, -8.5], "RPBE": [-27.0, -22.7, -19.6], "range": [15.8, 13.1, 11.1], "range_without_RPBE": [5.6, 4.6, 3.9]}}}, "in_rev-vdW-DF2": {"apart": {"SiCl4*": "it lies clear of the slab", "Cl*": "Cl to 1 Co and 1 Si"}, "along_the_path": {"before": {"eV_against_the_top_on_the_structures_mesh": -0.42, "parting_Si2–Cl5_Å": 2.05, "bonded": "no bond to the slab"}, "top": {"eV_against_the_top_on_the_structures_mesh": 0.0, "parting_Si2–Cl5_Å": 2.92, "bonded": "Cl to 1 Co"}, "after": {"eV_against_the_top_on_the_structures_mesh": -0.03, "parting_Si2–Cl5_Å": 3.19, "bonded": "Cl to 1 Si; Cl to 1 Co"}}, "at_the_top": {"bonds_to_the_slab_Å": {"Cl5–Co(s)": [2.22]}, "own_bonds_Å": {"Cl1–Si2": 2.17, "Si2–Cl3": 2.22, "Si2–Cl4": 2.17}, "bader_charge_e": -1.05, "bader_charges_e": {"Cl1": -0.73, "Si2": 1.64, "Cl3": -0.69, "Cl4": -0.73, "Cl5": -0.53}, "work_function_eV": {"the_layer_alone": 3.63, "with_it": 4.54}, "wavenumbers_cm-1": "12i 35 45 51 57 67 114 126 144 147 194 249 302 388 403", "to_the_nearest_spectators_Å": ["Cl4–H(l) 2.99", "Cl5–C(l) 3.07", "Cl5–C(l) 3.35"], "structure_Å": "Cl1 0.00 0.00 5.81; Si2 0.60 1.39 4.25; Cl3 1.03 -0.12 2.67; Cl4 2.61 1.90 4.92; Cl5 0.37 3.24 2.00; Co(s) -0.01 2.70 -0.11; H(l) 3.65 1.48 2.15; C(l) -2.57 3.17 2.90; C(l) 1.95 6.14 2.52"}}, "notes": ["SiCl4* is bound differently on the clean face (Cl to 1 Co), so the two faces' values are of unlike states.", "Some of the clean face's values are from a cell of another width.", "In RPBE the reactant lies above the free molecule at this structure, so barriers and rates from that state mean little there."], "run_times": ["a search for a fragment's layers with the learned potential PET-MAD (268 atoms): 9,609 s on 16 vCPUs (AMD EPYC).", "anneals by molecular dynamics, and relaxations with a learned potential, and not DFT (184 atoms): 136 s on one shared H100.", "relaxations with a learned potential, and not DFT (184 atoms): 2 s on one shared H100.", "rev-vdW-DF2 relaxation of a slab in our DFT code, 4 runs (184 atoms): 421 to 984 s each on 16 vCPUs (AMD EPYC).", "rev-vdW-DF2 single point on a slab in our DFT code, with a search for lower electronic states, 3 runs (184 to 189 atoms): 101 to 2,833 s each on 16 vCPUs (AMD EPYC, Intel Xeon).", "a search for a fragment's poses with the learned potential PET-MAD (133 atoms): 698 s on 16 vCPUs (AMD EPYC).", "a search for a step's saddles with the learned potential PET-MAD, 2 runs (133 to 189 atoms): 2,093 to 6,851 s each on 16 vCPUs (AMD EPYC, Intel Xeon).", "a search for a fragment's poses among spectators with the learned potential PET-MAD (189 atoms): 2,138 s on 16 vCPUs (Intel Xeon).", "rev-vdW-DF2 search for a saddle and its ends in our DFT code, with the learned potential PET-MAD choosing the steps (189 atoms): 2,221 s on 16 vCPUs (AMD EPYC).", "r²SCAN+rVV10 single point on a slab in our DFT code, with a search for lower electronic states, 2 runs (184 to 189 atoms): 383 to 471 s each on 16 vCPUs (AMD EPYC, Intel Xeon).", "optB88-vdW single point on a slab in our DFT code, with a search for lower electronic states, 2 runs (184 to 189 atoms): 89 to 100 s each on 16 vCPUs (AMD EPYC).", "RPBE single point on a slab in our DFT code, with a search for lower electronic states, 2 runs (184 to 189 atoms): 58 to 63 s each on 16 vCPUs (AMD EPYC).", "rev-vdW-DF2 force constants of an adsorbate by finite differences in our DFT code (189 atoms): 1,446 s on 16 vCPUs (Intel Xeon)."]}